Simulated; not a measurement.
{"fragment": "SiHCl", "formula": "SiHCl", "face": "TaSi₂(10-12)", "about": "Part of a network of reactions for the thermal atomic layer deposition of TaSi2 on itself. The slab was cut from the crystal at rev-vdW-DF2's lattice (a = 4.800, c = 6.586 Å), and is 7.6 Å thick, with its lowest 52% of atoms held and Si outermost. In rev-vdW-DF2 it had the lowest surface energy of 24 endings of 6 low-index faces that aren't polar, each in its smallest cell, at chemical potentials midway between those of the film's equilibria with its two neighbouring solids. In rev-vdW-DF2's tests of this slab with Cl, CO and an adatom, a finer k-mesh than the energies' moved an energy of adsorption by up to 0.009 eV (0.6%), a wider cell (where the site was the same) by 0.01 eV (0.7%), and more held layers by 0.06 eV (3.8%), where the percentages are of those energies' mean size.", "method": "Plane-wave PAW DFT. rev-vdW-DF2 made the structures and vibrations, from starts that learned potentials proposed, and r²SCAN+rVV10, optB88-vdW and RPBE are single points on those structures. optB88-vdW is close kin to rev-vdW-DF2, so their agreement shows little, and RPBE has no dispersion, so it binds large fragments too weakly. A star marks what is adsorbed. Each fragment is alone in its cell on a clean face, where a film that grows is crowded and rough. Energies are electronic, with no zero-point energy unless they say so. The slab is Ta27Si60, with its lowest 45 atoms held, in a cell of 1.53 nm² by 25 Å, with a dipole correction. Its k-mesh is 2×2 shifted for structures and 3×3 shifted for energies, which are extrapolated from a Gaussian smearing of 0.2 eV. Each energy had a search for lower electronic states. rev-vdW-DF2's also tested for a magnet, and the other methods have spin only where it found one. Free molecules and solids were relaxed in rev-vdW-DF2 too, in cells and meshes of their own, and each method has one cutoff for them and the slab. Atoms count as bonded within 1.22 times the sum of their covalent radii plus 0.1 Å, and hollows of different stacking aren't told apart. Wavenumbers are with the slab held still, so by the reduced mass the stretch of a bond to one of its atoms is too low, by up to about half where that atom is much the lighter.", "search": "The learned potential PET-MAD relaxed 40 starts, which were made by docking it at random sites. It then tried 16 changes to the lowest. Another learned potential relaxed 96 more starts. DFT relaxed 6 of the proposed structures. Its state came from none of those searches' starts, but from a second search or a saddle's descent.", "known_errors": ["Against 9 binding energies of H, O and small molecules on Ru, Rh and Ir, derived from measurements, the mean absolute error was 0.33 eV (29% of the mean size) in rev-vdW-DF2, 0.49 (43%) in r²SCAN+rVV10, 0.33 (29%) in optB88-vdW and 0.29 (25%) in RPBE. In rev-vdW-DF2, all of them were too strong. RPBE's error is mostly that of NH₃ and two alkanes, which it binds too weakly or not at all. In rev-vdW-DF2, 7 differences between them of over 0.2 eV (0.61 on average) were 25% off, and 100% had the right sign. So rev-vdW-DF2 missed our pass mark (0.2 eV and 25%, with differences under 50% off and 85% right in sign). Trends between faces are barely tested. No measured case had a halogen, a precursor or a large ligand, or was on Mo or a compound.", "A random 75 early fragments were searched again, about three times as hard and from another seed. In rev-vdW-DF2 that found a state over 0.1 eV lower (3% of a mean formation energy) in 6 of them, by at most 0.8 eV. The larger ones among them had had about 50 to 65 starts on PET-MAD, where later ones have 112."], "first_starts_that_became_something_else_on_PET-MAD": {"SiH* + Cl*": 6}, "formation_energy_eV": {"reaction": "SiH4(g) + HCl(g) → SiHCl* + 2 H2(g)", "rev-vdW-DF2": -1.67, "r²SCAN+rVV10": -1.72, "optB88-vdW": -1.52, "RPBE": -1.01, "range": "0.71 eV, 48% of their mean size (0.20 eV without RPBE)", "signs": "agree"}, "in_rev-vdW-DF2": {"bonded": "Si to 2 Si and 2 Ta; H to 1 Ta", "bonds_to_the_slab_Å": {"Si1–Si(s)": [2.44, 2.57], "Si1–Ta(s)": [2.57, 2.68], "H2–Ta(s)": [1.88]}, "own_bonds_Å": {"Si1–H2": 1.79, "Si1–Cl3": 2.08}, "bader_charge_e": -0.45, "bader_charges_e": {"Si1": 0.77, "H2": -0.5, "Cl3": -0.73}, "work_function_eV": {"clean": 4.94, "with_it": 5.03}, "d_band_centre_of_the_bonded_atoms_when_clean_eV": 0.59, "largest_move_of_a_slab_atom_Å": 0.16, "wavenumbers_cm-1": "68 82 174 185 252 499 535 864 1503", "poses_and_their_eV_above_it_on_the_structures_mesh": [["Si to 2 Si and 2 Ta; H to 1 Ta", 0.0], ["Si to 2 Si and 2 Ta; H to 1 Ta", 0.06], ["Si to 2 Si and 2 Ta; H to 1 Ta", 0.15], ["Si to 1 Si and 2 Ta; H to 1 Ta", 0.2], ["Si to 1 Si and 1 Ta", 0.3]], "structure_Å": "Si1 0.00 0.00 0.44; H2 0.75 -1.62 0.64; Cl3 -0.48 0.07 2.46; Ta(s) -1.76 -0.38 -1.54; Ta(s) 1.24 -1.56 -1.18; Si(s) -0.92 2.13 -0.65; Si(s) 2.08 1.00 -0.36"}, "run_times": ["a search for a fragment's poses with the learned potential PET-MAD (90 atoms): 193 s on 16 vCPUs (AMD EPYC).", "relaxations with a learned potential, and not DFT (90 atoms): 16 s on one shared H100.", "rev-vdW-DF2 relaxation of a slab, 7 runs (87 to 90 atoms): 36 to 208 s each on 16 vCPUs (AMD EPYC).", "rev-vdW-DF2 single point on a slab, with a search for lower electronic states, 3 runs (87 to 90 atoms): 24 to 437 s each on 16 vCPUs (AMD EPYC, Intel Xeon).", "r²SCAN+rVV10 single point on a slab, with a search for lower electronic states, 2 runs (87 to 90 atoms): 135 to 366 s each on 16 vCPUs (AMD EPYC).", "optB88-vdW single point on a slab, with a search for lower electronic states, 2 runs (87 to 90 atoms): 43 to 111 s each on 16 vCPUs (AMD EPYC).", "RPBE single point on a slab, with a search for lower electronic states, 2 runs (87 to 90 atoms): 48 to 81 s each on 16 vCPUs (AMD EPYC).", "rev-vdW-DF2 force constants of an adsorbate by finite differences in the DFT code (90 atoms): 416 s on 16 vCPUs (AMD EPYC)."]}